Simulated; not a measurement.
{"formula": "RbCrP2Se3S4", "space_group": "C2", "property": "refractive index and optical absorption", "method": {"name": "r²SCAN+rVV10 by independent particles, moved to HSE06's gap, without excitons, local fields, phonons or spin–orbit coupling", "program": "dft", "known_error": "We have no test on magnets, and in our tests on 54 other crystals with direct gaps over 1.2 eV, it missed the refractive index measured below the gap by 3% on average."}, "notes": ["In a magnet one shift for all transitions is crude, and those within an ion's own shell, which colour many such crystals, are missing.", "HSE06 can open a false gap in a magnetic chalcogenide, pnictide or intermetallic compound of V, Cr, Fe, Co or Ni that is really a metal, or make a real gap far too wide: in one of our tests three times the measured one.", "The onsets share the error of HSE06's gap. In our tests on 44 magnetic insulators of 3d metals, HSE06 missed the measured gap, mostly an edge of absorption, by 0.7 eV on average, and was usually too wide.", "The remaining notes are on the crystal's structure and ground state.", "Without a U, the gap in r²SCAN+rVV10 of a compound with moments on an open d shell can be several times too narrow.", "r²SCAN+rVV10 can choose the wrong magnetic order, or give one to a crystal that really has none."], "values": {"refractive_index_at_long_wavelengths": 2.38, "electronic_permittivity": 5.68, "refractive_index_at_589_nm": 2.57, "refractive_index_at_589_nm_by_polarisation": {"along c": 2.4, "along b": 2.57, "perpendicular to the bc plane": 2.72}, "birefringence_at_long_wavelengths": 0.226, "birefringence_at_589_nm": 0.322, "abbe_number": 8.1, "onset_of_direct_absorption_at_1_per_μm_eV": 2.82, "onset_above_band_gap_eV": 0.04, "onset_of_direct_absorption_at_10_per_μm_eV": 3.15, "direct_absorption_at_589_nm_per_μm": 0, "efficiency_of_an_ideal_solar_cell_0.5_μm_thick_by_direct_absorption_percent": 6.6}, "structure": {"cell": {"a": 8.873, "b": 9.691, "c": 6.604, "beta": 96.11}, "sites": [["Rb", "2a", 0, 0, 0], ["Cr", "2b", 0, 0.623, 0.5], ["P", "4c", 0.204, 0.28, 0.5799], ["Se", "2b", 0, 0.1373, 0.5], ["Se", "4c", 0.1575, 0.6497, 0.2031], ["S", "4c", 0.1448, 0.4553, 0.7152], ["S", "4c", 0.1738, 0.7945, 0.6609]], "relaxed_in": "r²SCAN+rVV10", "starting_structure": "a calculated one from the Open Quantum Materials Database"}, "ground_state": {"method": "r²SCAN+rVV10", "program": "dft", "energy_above_hull_meV_per_atom": 2, "magnetic_order": "antiferromagnetic"}, "notes_on_the_results": {"notes": ["Every transition is moved up by 0.78 eV, which makes the least direct gap 2.82 eV, as in HSE06. The band gap in HSE06 is 2.79 eV, and without phonons nothing is absorbed between the two.", "The transition across r²SCAN+rVV10's least direct gap is weak: its Kane energy 2|p|²/m is 0.07 eV, as a mean over polarisations. The first transition at that point whose mean Kane energy is 1 eV or more lies 0.85 eV higher.", "Some polarisation reaches 1 per μm at 2.82 eV, and at 3.01 eV all of them do, a spread of 0.19 eV. The first polarisation lies at 32° from a and the last at 28° from c, 87° apart.", "Up to 10 eV, the mean ε₂, smoothed by 0.1 eV, has peaks of 5.4 at 3.9 eV, 6.0 at 5.0 eV and 5.6 at 9.2 eV.", "Sunlight (AM1.5G) offers 3.2 mA/cm² above the band gap of 2.79 eV, of which a film 500 nm thick on a mirror, with no reflection at its front, absorbs 2.9. With only the radiative loss of a perfect absorber with that gap, a film's efficiency would be 6.6%."]}, "run_times": {"this_property": ["HSE06 single point with band energies (22 atoms, 16 k-points, bands at 5 k-points, spin-polarised): 83 s on 16 vCPUs (AMD EPYC).", "r²SCAN+rVV10 single point with independent-particle optics (22 atoms, 75 k-points, 217 bands, k·p interpolation between the k-points, spin-polarised): 88 s on 16 vCPUs (AMD EPYC).", "r²SCAN+rVV10 single point with independent-particle optics (22 atoms, 75 k-points, 1 k-point for the optics, 49 empty bands, spin-polarised): 95 s on 16 vCPUs (AMD EPYC).", "Together these used 71 vCPU-minutes."]}}